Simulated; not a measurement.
{"property": "hyperfine couplings of a paramagnetic defect, as ESR and ENDOR would see them", "host": "hafnon, HfSiO₄", "formula": "HfSiO4", "defect": "Ti on a site of Hf", "symbol": "Ti_Hf", "charge": 1, "spin_S": "1/2", "method": "Every coupling is calculated by DFT, and not measured, in the plane-wave PAW program VASP 6.6.1 (a patched build), with the tensors as in Szász, Hornos, Marsman and Gali (Phys. Rev. B 88, 075202). Each is under its method's name: the screened hybrid HSE06; DD-PBE0, an unscreened hybrid with a share of 1/ε∞ = 0.269 of exact exchange (with ε∞ from r²SCAN in our DFT code); the meta-GGA r²SCAN; or the GGA PBEsol. With less exact exchange a trapped carrier tends to spread further. The cell has 180 sites, on r²SCAN's lattice from our DFT code, with the Γ point alone, a cutoff of 400 eV and the PAW files Hf_sv, O, Si_GW and Ti_sv. The starting structure and the spin came from an earlier search over sites, shapes and spins, in r²SCAN and HSE06 in our DFT code. HSE06 relaxed it at that spin, aiming at forces under 0.05 eV/Å. Each method was then made self-consistent at that one structure and spin, from HSE06's orbitals. The contact term includes VASP's perturbative term for the core's polarisation at O and Ti, which VASP finds with a GGA's potential in every method. It leaves out the frozen core's polarisation at Hf and Si. No quadrupole coupling is given for Hf, as the field gradient there depends too much on the PAW file or on spin–orbit coupling. The calculation is scalar-relativistic, with no spin–orbit coupling, and so has no g shift and no orbital term. It has no vibrations either. Nuclear spins, moments and abundances are from EasySpin's table, after Stone (IAEA INDC(NDS)-0658 and 0650).", "lab_check": "For nuclei other than transition-metal guests' own, the method passed its check against 73 measured couplings of 45 centres: HSE06's median error in a coupling's size was 7%, with 65 within 30%. DD-PBE0's was 7%, r²SCAN's 10% and PBEsol's 19%. HSE06's median error in 16 measured quadrupole couplings' sizes was 8%, and 58 of 71 centres had the point group of their source's model. Signs weren't checked, and many of the measured values were read from abstracts or from others' tables. Another 8 measured centres have no finished calculation.", "known_error": "In tests in HSE06 on a few centres, the largest coupling of the atom with the most spin changed by up to 7% in a cell twice as large (5 centres, in SiC, AlN, Si₃N₄ and HfO₂), by up to 3% with a higher cutoff and finer grids (9 centres), and by under 1% when relaxed further (10). In the first two of those tests, weaker couplings changed by up to 11% and 6%. All of those were at the Γ point. For five more centres in smaller cells of InGaZnO₄, In₂O₃ and ZnO, three of them at a mean-value point, the higher cutoff and finer grids changed none by over 4%. In narrower gaps the spin reaches further, and the errors are larger: for Se⁺ in Si, in PBEsol, 512 sites on a mesh changed the nearest Si's coupling by about 20%, and a weaker one by over a factor of two. Each PAW file was tested on a few small radicals or free ions, against all-electron X2C in PySCF in the same functional, with the coupling's operator by our own code. Each isotope below has VASP's error in a for the worst test with s-like spin, and for the worst with pure p or d spin, whose a comes from polarisation alone, where there was such a test. Those errors are percentages of the all-electron HSE06 value, and a positive one lies on the side away from zero. With p or d spin, much of r²SCAN's and PBEsol's difference from HSE06 in a is this error in the core's treatment, so b and the atoms' spins compare the functionals more fairly. The field gradients weren't tested in that way. Quadrupole couplings of B, Zn, Ga, Ge and In may be somewhat off. Searching 61 defects again, with three times the random moves, found a lower state at 7 of their 183 stable charges (4%).", "definitions": "Couplings are for H = S·A·I, with the state's whole spin S, and include the sign of the isotope's magnetic moment. The isotropic part a is the contact term. The axial part b is half of the dipolar principal value of largest size, so an axial tensor has a + 2b along its axis and a − b across it. At g = 2, 28.0 MHz splits a line by 1 mT. Vzz is the electric field gradient's principal value of largest size, and η is |Vxx − Vyy|/|Vzz|. In the methods other than HSE06, b and Vzz are from the principal values whose axes lie nearest to HSE06's. An atom's spin is the net spin, in electrons, of all the space that is nearer to it than to any other atom, so a vacancy's is shared among its neighbours. The parts by angular momentum are those within its PAW sphere, which misses much of a diffuse orbital and can take in some of a neighbour's. Places are in Å from the defect's middle. They and the axes are in the Cartesian frame of the primitive cell below. A small v is a vacancy.", "structure_in_HSE06": {"in_words": "One Ti lies on an 8-fold site of Hf, with 7 O at 1.93 to 2.23 Å.", "atoms_as_element_x_y_z_spin": ["Ti 0.00 0.00 0.00 -0.01", "O 1.91 -0.01 0.27 0.00", "O -0.11 1.95 -0.57 0.00", "O -0.14 -1.95 -0.60 0.01", "O -0.08 1.17 1.71 0.00", "O -2.07 -0.01 0.17 0.02", "O -0.08 -1.20 1.71 0.00", "O 0.97 -0.02 -2.01 0.05", "O -1.49 0.16 -2.38 0.67", "Si -0.09 -0.01 2.83 0.00", "O -3.33 1.17 -3.58 0.22"]}, "spin_on_all_atoms_by_element": {"HSE06": {"Hf": -0.01, "O": 1.03, "Si": -0.01, "Ti": -0.01}, "DD-PBE0": {"Hf": -0.01, "O": 1.03, "Si": -0.01, "Ti": -0.01}, "r²SCAN": {"Hf": -0.02, "O": 1.04, "Si": -0.01, "Ti": -0.01}, "PBEsol": {"Hf": -0.02, "O": 1.03, "Si": -0.01, "Ti": -0.01}}, "isotopes": {"⁴⁷Ti": {"I": "5/2", "γ/2π_MHz/T": -2.404, "Q_barn": 0.302, "natural_abundance_percent": 7.44, "tests_on_radicals": {"with pure d spin": {"all_electron_a_in_HSE06_MHz": 54.8, "VASP's_error_percent": {"HSE06": 21, "r²SCAN": -7}}, "with s-like spin": {"all_electron_a_in_HSE06_MHz": -40.1, "VASP's_error_percent": {"HSE06": -18, "r²SCAN": 28, "PBEsol": -20}}, "VASP's_error_in_b_in_HSE06_percent": 6}}, "¹⁷O": {"I": "5/2", "γ/2π_MHz/T": -5.774, "Q_barn": -0.0256, "natural_abundance_percent": 0.038, "tests_on_radicals": {"with s-like spin": {"all_electron_a_in_HSE06_MHz": -275, "VASP's_error_percent": {"HSE06": 3, "r²SCAN": 15, "PBEsol": 6}}, "with pure p spin": {"all_electron_a_in_HSE06_MHz": -58.8, "VASP's_error_percent": {"HSE06": 5, "r²SCAN": 69, "PBEsol": 19}}, "VASP's_error_in_b_in_HSE06_percent": 2}}, "²⁹Si": {"I": "1/2", "γ/2π_MHz/T": -8.465, "natural_abundance_percent": 4.6832, "tests_on_radicals": {"with s-like spin": {"all_electron_a_in_HSE06_MHz": -416, "VASP's_error_percent": {"HSE06": 1, "r²SCAN": -5, "PBEsol": 2}}, "with pure p spin": {"all_electron_a_in_HSE06_MHz": -145, "VASP's_error_percent": {"HSE06": 3, "r²SCAN": -15, "PBEsol": 8}}, "VASP's_error_in_b_in_HSE06_percent": -1}}, "¹⁷⁷Hf": {"I": "7/2", "γ/2π_MHz/T": 1.728, "Q_barn": 3.37, "natural_abundance_percent": 18.6, "tests_on_radicals": {"with pure d spin": "none", "with s-like spin": {"all_electron_a_in_HSE06_MHz": 511, "VASP's_error_percent": {"HSE06": 10, "r²SCAN": 10, "PBEsol": 12}}, "VASP's_error_in_b_in_HSE06_percent": -7}}}, "about_the_shells": "No symmetry was imposed on the runs. The approximate point group has those of the crystal's operations that keep the nearby atoms within 0.07 Å (0.2 Å in a flexible network, if its bonds match), and the main spins and their couplings within 15%, in HSE06 or on a mesh if one was run. Spins and tensors are averaged over it, since the supercell and its k-point often have less symmetry than the defect. Where they split like nuclei by more than that, the group found is too low. A shell is the nuclei of one element that lie about as far from the defect's middle and whose principal values match within about 5% of the largest, by symmetry or by chance. Its values are their mean, and its place, neighbours and axis are those of one of them. Only the defect's own atoms, those with the most spin and the most strongly coupled are given, and none that lies nearly as close to the defect's image in the next cell. The values are for one frozen structure, whose spin can be gathered on fewer atoms than ESR finds. A real centre that hops or tunnels between like distortions shows their average, and one on another of the host's sites may differ.", "approximate_point_group": "C1", "shells": [{"nucleus": "⁴⁷Ti", "count": 1, "role": "the defect's own", "place_Å": "0.00 0.00 0.00", "from_the_nearest_atom_with_the_most_spin_Å": 2.82, "neighbours": "7 O at 1.93 to 2.23 Å", "spin_on_each_atom": {"HSE06": -0.007, "DD-PBE0": -0.007, "r²SCAN": -0.008, "PBEsol": -0.005}, "spin_in_its_sphere_in_HSE06": {"p": -0.001, "d": -0.007}, "isotropic_a_MHz": {"HSE06": 1.18, "DD-PBE0": 1.25, "r²SCAN": 1.24, "PBEsol": 0.38}, "core's_part_of_a_in_HSE06_MHz": -0.38, "axial_b_MHz": {"HSE06": -0.14, "DD-PBE0": -0.14, "r²SCAN": -0.12, "PBEsol": -0.09}, "principal_values_in_HSE06_MHz": [1.37, 1.26, 0.9], "axis_of_b_in_HSE06": "0.97 -0.12 0.23", "quadrupole_coupling_eQVzz/h_MHz": {"HSE06": 30.9, "DD-PBE0": 31.0, "r²SCAN": 32.1, "PBEsol": 30.3}, "η_in_HSE06": 0.16}, {"nucleus": "¹⁷O", "count": 1, "role": "the one with the most spin in HSE06", "place_Å": "-1.49 0.16 -2.38", "neighbours": "1 Si at 1.67 Å and 1 Hf at 2.13 Å", "spin_on_each_atom": {"HSE06": 0.667, "DD-PBE0": 0.684, "r²SCAN": 0.559, "PBEsol": 0.422}, "spin_in_its_sphere_in_HSE06": {"s": 0.011, "p": 0.556}, "isotropic_a_MHz": {"HSE06": -51.3, "DD-PBE0": -52.3, "r²SCAN": -77.5, "PBEsol": -23.5}, "core's_part_of_a_in_HSE06_MHz": 88.7, "axial_b_MHz": {"HSE06": -105, "DD-PBE0": -108, "r²SCAN": -89.0, "PBEsol": -64.7}, "principal_values_in_HSE06_MHz": [-262, 54.5, 53.6], "axis_of_b_in_HSE06": "0.48 -0.44 0.76", "quadrupole_coupling_eQVzz/h_MHz": {"HSE06": -11.4, "DD-PBE0": -11.8, "r²SCAN": -9.11, "PBEsol": -6.08}, "η_in_HSE06": 0.7}, {"nucleus": "¹⁷O", "count": 1, "place_Å": "-3.33 1.17 -3.58", "from_the_nearest_atom_with_the_most_spin_Å": 2.41, "neighbours": "1 Si at 1.65 Å and 2 Hf at 2.17 to 2.26 Å", "spin_on_each_atom": {"HSE06": 0.219, "DD-PBE0": 0.211, "r²SCAN": 0.23, "PBEsol": 0.209}, "spin_in_its_sphere_in_HSE06": {"s": 0.006, "p": 0.191}, "isotropic_a_MHz": {"HSE06": -34.6, "DD-PBE0": -35.2, "r²SCAN": -42.0, "PBEsol": -20.5}, "core's_part_of_a_in_HSE06_MHz": 31.1, "axial_b_MHz": {"HSE06": -37.0, "DD-PBE0": -36.0, "r²SCAN": -38.1, "PBEsol": -33.0}, "principal_values_in_HSE06_MHz": [-109, 2.92, 1.95], "axis_of_b_in_HSE06": "0.88 -0.29 0.38", "quadrupole_coupling_eQVzz/h_MHz": {"HSE06": 3.08, "DD-PBE0": 3.03, "r²SCAN": 2.96, "PBEsol": 2.55}, "η_in_HSE06": 0.35}, {"nucleus": "²⁹Si", "count": 1, "place_Å": "-0.06 0.01 -3.23", "from_the_nearest_atom_with_the_most_spin_Å": 1.67, "neighbours": "4 O at 1.61 to 1.67 Å", "spin_on_each_atom": {"HSE06": -0.009, "DD-PBE0": -0.009, "r²SCAN": -0.01, "PBEsol": -0.005}, "spin_in_its_sphere_in_HSE06": {"s": -0.003, "p": -0.008, "d": -0.001}, "isotropic_a_MHz": {"HSE06": 24.3, "DD-PBE0": 24.8, "r²SCAN": 23.3, "PBEsol": 16.9}, "axial_b_MHz": {"HSE06": -0.83, "DD-PBE0": -0.84, "r²SCAN": -0.59, "PBEsol": -0.56}, "principal_values_in_HSE06_MHz": [25.6, 24.7, 22.7], "axis_of_b_in_HSE06": "0.83 -0.05 -0.55"}, {"nucleus": "¹⁷O", "count": 1, "place_Å": "0.97 -0.02 -2.01", "from_the_nearest_atom_with_the_most_spin_Å": 2.5, "neighbours": "1 Si at 1.61 Å, 1 Hf at 2.21 Å and 1 Ti at 2.23 Å", "spin_on_each_atom": {"HSE06": 0.051, "DD-PBE0": 0.05, "r²SCAN": 0.057, "PBEsol": 0.052}, "spin_in_its_sphere_in_HSE06": {"s": 0.001, "p": 0.046}, "isotropic_a_MHz": {"HSE06": -5.57, "DD-PBE0": -5.73, "r²SCAN": -7.87, "PBEsol": -3.33}, "core's_part_of_a_in_HSE06_MHz": 7.53, "axial_b_MHz": {"HSE06": -9.18, "DD-PBE0": -9.0, "r²SCAN": -9.89, "PBEsol": -8.46}, "principal_values_in_HSE06_MHz": [-23.9, 3.66, 3.55], "axis_of_b_in_HSE06": "0.95 0.16 -0.28", "quadrupole_coupling_eQVzz/h_MHz": {"HSE06": 4.46, "DD-PBE0": 4.45, "r²SCAN": 4.2, "PBEsol": 3.89}, "η_in_HSE06": 0.23}, {"nucleus": "¹⁷⁷Hf", "count": 1, "place_Å": "-3.49 -0.03 -1.66", "from_the_nearest_atom_with_the_most_spin_Å": 2.13, "neighbours": "8 O at 2.06 to 2.32 Å", "spin_on_each_atom": {"HSE06": -0.013, "DD-PBE0": -0.013, "r²SCAN": -0.012, "PBEsol": -0.008}, "spin_in_its_sphere_in_HSE06": {"s": -0.001, "p": -0.001, "d": -0.013}, "isotropic_a_MHz": {"HSE06": -18.2, "DD-PBE0": -18.5, "r²SCAN": -16.1, "PBEsol": -11.2}, "axial_b_MHz": {"HSE06": -0.63, "DD-PBE0": -0.65, "r²SCAN": -0.58, "PBEsol": -0.38}, "principal_values_in_HSE06_MHz": [-19.5, -18.1, -17.0]}, {"nucleus": "¹⁷O", "count": 1, "place_Å": "-2.07 -0.01 0.17", "from_the_nearest_atom_with_the_most_spin_Å": 2.63, "neighbours": "1 Si at 1.65 Å, 1 Ti at 2.08 Å and 1 Hf at 2.32 Å", "spin_on_each_atom": {"HSE06": 0.023, "DD-PBE0": 0.022, "r²SCAN": 0.028, "PBEsol": 0.026}, "spin_in_its_sphere_in_HSE06": {"s": 0.001, "p": 0.021}, "isotropic_a_MHz": {"HSE06": -8.79, "DD-PBE0": -9.0, "r²SCAN": -8.83, "PBEsol": -5.09}, "core's_part_of_a_in_HSE06_MHz": 3.29, "axial_b_MHz": {"HSE06": -4.18, "DD-PBE0": -4.08, "r²SCAN": -4.76, "PBEsol": -4.19}, "principal_values_in_HSE06_MHz": [-17.2, -4.73, -4.5], "axis_of_b_in_HSE06": "0.07 0.03 1.00", "quadrupole_coupling_eQVzz/h_MHz": {"HSE06": 4.14, "DD-PBE0": 4.14, "r²SCAN": 3.89, "PBEsol": 3.63}, "η_in_HSE06": 0.65}, {"nucleus": "¹⁷O", "count": 1, "place_Å": "-0.04 1.21 -4.30", "from_the_nearest_atom_with_the_most_spin_Å": 2.62, "neighbours": "1 Si at 1.61 Å and 2 Hf at 2.11 to 2.26 Å", "spin_on_each_atom": {"HSE06": 0.03, "DD-PBE0": 0.029, "r²SCAN": 0.046, "PBEsol": 0.054}, "spin_in_its_sphere_in_HSE06": {"p": 0.028}, "isotropic_a_MHz": {"HSE06": -1.61, "DD-PBE0": -1.63, "r²SCAN": -4.11, "PBEsol": -1.34}, "core's_part_of_a_in_HSE06_MHz": 4.64, "axial_b_MHz": {"HSE06": -5.79, "DD-PBE0": -5.56, "r²SCAN": -8.06, "PBEsol": -8.75}, "principal_values_in_HSE06_MHz": [-13.2, 4.23, 4.12], "axis_of_b_in_HSE06": "0.89 0.13 -0.43", "quadrupole_coupling_eQVzz/h_MHz": {"HSE06": -2.57, "DD-PBE0": -2.6, "r²SCAN": -2.19, "PBEsol": -1.97}, "η_in_HSE06": 0.7}], "agreement_between_methods": {"about": "Each is against HSE06. The overlap is 1 − Σ|s − s′|/Σ(|s| + |s′|) over all atoms, and is 1 where their spins are the same. The counts and the mean are over the shells above that have a principal value of 5 MHz or more in HSE06, and the mean is of the changes' sizes, in the principal value whose axis lies nearest to that of HSE06's largest. DD-PBE0 has nearly HSE06's share of exact exchange in this host, so their agreement is little test.", "DD-PBE0": {"overlap_of_the_atoms'_spins": 0.98, "shells_with_the_same_sign_of_a": "7 of 7", "same_strongest_shell": true, "mean_change_in_the_largest_principal_value_percent": 2}, "r²SCAN": {"overlap_of_the_atoms'_spins": 0.89, "shells_with_the_same_sign_of_a": "7 of 7", "same_strongest_shell": true, "mean_change_in_the_largest_principal_value_percent": 15}, "PBEsol": {"overlap_of_the_atoms'_spins": 0.75, "shells_with_the_same_sign_of_a": "7 of 7", "same_strongest_shell": true, "mean_change_in_the_largest_principal_value_percent": 30}}, "host_crystal": {"space_group": "I4_1/amd", "primitive_cell_Å": ["3.2906 3.2906 2.9854", "-3.2906 -3.2906 2.9854", "3.2906 -3.2906 -2.9854"], "supercell_matrix": [[3, 1, 1], [-1, 0, 2], [-2, -3, -2]], "nearest_image_Å": 13.7}, "run_times": ["a rough start in PBEsol or PBEsol+U, an HSE06 relaxation, and the couplings in HSE06 and then in the three other methods, in VASP (180 atoms): 13,678 s on 16 vCPUs (Intel Xeon)."]}